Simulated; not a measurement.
{"formula": "CeAm2O6", "space_group": "P-3m1", "property": "optical response and colour of a metal", "method": {"name": "r²SCAN", "program": "dft", "known_error": "In our tests on 21 metals, its reflectance near 633 nm missed the measured one by 4 percentage points in the median, but by 19 to 28 in copper, TiN and AuAl₂, and in an earlier test by 38 in VN."}, "notes": ["The spectrum is that of independent particles, without local fields or spin–orbit coupling. The free electrons' damping isn't calculated, but taken as 0.1 eV. The transitions between bands are smeared by 0.1 eV, and their lifetimes, which would smooth peaks and dips, are left out.", "A reflectance is a flat surface's at normal incidence, and the colour is that of its mirror reflection in daylight. They and ε are means over polarisations. The film is free-standing and has that mean ε, and the sunlight is AM1.5G. The sphere is far smaller than the wavelength, and a value for a range is a mean over photon energy. The dip is the lowest clear local minimum from 390 to 750 nm, and its place is only rough.", "These are the figures of the magnetic order that is given, and can change much with that order. The plasma energy and colour can be far off if the moments are false. Correlation, which makes the electrons of a narrow f band heavier, is left out, so the real plasma energies are probably lower. r²SCAN misplaces the f levels of Ce and Am, so the transitions from or to them are unreliable.", "The lowest plasmon is taken as the first energy at which ε₁ rises through zero with an ε₂ under 2, or under 5 if that zero is sharp. The strongest peak of energy loss can lie far higher. Over 8 eV ε₁ often grazes zero, so the plasmon can be many eV wide, and another zero could have counted. Its energy hasn't been tested against measurement.", "The remaining notes are on the crystal's structure and ground state.", "Nearly all the compounds of Am from which the hull is built are copies of like elements' compounds, so a missing competing phase is likelier than usual.", "r²SCAN leaves the 4f electron of trivalent Ce at the Fermi level, which can make an insulator a metal. A partly filled 4f shell has several states in r²SCAN, and a calculation can end in one that is up to 0.1 eV per atom above the lowest.", "A partly filled 5f shell has several states in r²SCAN, and a calculation can end in one that is up to 0.1 eV per atom above the lowest, with another gap and another ranking of the magnetic orders. In our tests against measurement, r²SCAN bound trivalent americium too weakly, by about 0.8 eV for each Am atom, and tetravalent by 0.4. So it can make americium divalent where it really isn't.", "The ground state's moments on americium are the spins alone, without the orbital moments that spin–orbit coupling brings. In trivalent americium, the usual kind, the orbital moment cancels the spin, so americium may really have no moment.", "r²SCAN can give a metal moments that are too large, or that the real one lacks, and can choose the wrong order."], "caution": "The crystal's structure or ground state is in some doubt; see the notes after the results.", "values": {"unscreened_plasma_energy_of_free_electrons_eV": 1.91, "least_unscreened_plasma_energy_over_polarisations_eV": 0.47, "polarisation_of_plasmon_and_onset": "across c", "lowest_plasmon_eV": 15.25, "interband_onset_eV": null, "reflectance_percent": {"450 nm": 19, "550 nm": 15, "633 nm": 9, "650 nm": 10}, "permittivity_at_633_nm": {"ε1": 2.8, "ε2": 1.5}, "dip_in_reflectance": {"wavelength_nm": 630, "reflectance_percent": 9}, "interband_ε2": {"0.5 eV": 9.6, "0.75 eV": 8.0, "1 eV": 2.1, "1.25 eV": 4.9, "1.5 eV": 5.7, "2 eV": 1.2, "3 eV": 3.9, "5 eV": 4.5}, "colour_CIELAB": {"L*": 44, "a*": -4, "b*": -11, "C*": 12}, "sunlight_absorbed_by_an_opaque_piece_percent": 76, "daylight_through_a_10_nm_film_percent": 83, "width_of_hyperbolic_range_eV": 0.0, "absorption_of_a_small_sphere_in_water_um2_per_um3": {"400 to 700 nm": 6.9, "700 to 1350 nm": 12}, "mean_interband_ε2_from_800_to_2500_nm": 5.6}, "structure": {"cell": {"a": 3.806, "c": 9.42}, "sites": [["Ce", "1a", 0, 0, 0], ["Am", "2d", "1/3", "2/3", 0.3346], ["O", "2c", 0, 0, 0.2539], ["O", "2d", "1/3", "2/3", 0.0852], ["O", "2d", "1/3", "2/3", 0.5821]], "relaxed_in": "r²SCAN", "starting_structure": "a guess, made by putting other elements into another crystal's structure, with its cell estimated from like compounds, by learned potentials and a fit to DFT's volumes"}, "ground_state": {"method": "r²SCAN", "program": "dft", "energy_above_hull_meV_per_atom": 11, "magnetic_order": "ferromagnetic", "kind_of_order_is_decided_in_this_method": false}, "notes_on_the_results": {"notes": ["The free electrons' plasma energy is 1.91 eV (2.3 across c and 0.5 along c). The plasmon is given for light polarised across c, where the crystal conducts best. That polarisation's ε₁ first rises through zero at 0.95 eV, but with an ε₂ of 2.6 that is too damped to count as a plasmon. With such a loss a zero counts only if its width is under a fifth of its energy, and this one's width is 0.21 eV, which depends on the assumed damping. The lowest zero that is sharp, or has little loss, is the plasmon at 15.25 eV. By axis, the lowest plasmons are: none under 8 eV (a zero at 0.95 eV is too damped) across c and 0.99 eV (a zero at 0.50 eV is too damped) along c.", "Up to 8 eV, the mean ε₂ of the transitions between bands has local peaks of 6.3 at 1.4 eV, 4.4 at 3.2 eV and 7.3 at 5.5 eV. For light polarised across c, the ε₂ of the transitions between bands is already over 1 at 0.3 eV, the lowest energy that is looked at, so no onset is given. A clear window, in which it stays under 1 just above the plasmon, is looked for only where the plasmon lies under 5 eV.", "At 633 nm, depending on the polarisation, it reflects 9% across c and 11% along c, a contrast of 2 points.", "Between 0.5 and 5 eV, a small sphere of it in water absorbs with its most prominent peak at 0.87 eV, where its cross-section for each volume is 20 μm² per μm³ and ε is −2.0 + 3.2i for the polarisation that absorbs most. The sphere's plasmon needs ε₁ near −3.5 and a small ε₂.", "From 0.50 eV to 0.70 eV, ε₁ is negative for one polarisation and positive for another, and that is the widest of several such stretches. But to count as hyperbolic it has to be larger in size than ε₂ in both, and no such range is 0.05 eV wide. Within that stretch it comes nearest at 0.60 eV, where ε is −12 + 7.5i across c and 8.2 + 16i along c.", "The remaining notes are on the crystal's structure and ground state.", "The magnetic order is undecided, since the lowest states are too close to rank with confidence.", "r²SCAN puts the filled 5f levels of americium too high and the empty ones too low, which can close a gap, and then makes its magnetic order unreliable. Such salts are usually insulators, so the real crystal may well have a gap.", "Spin–orbit coupling takes the ground state's density of states at the Fermi level from 0.58 to 0.70 per eV per atom."]}, "run_times": {"this_property": ["r²SCAN single point with independent-particle optics (9 atoms, 882 k-points, 74 empty bands, k·p interpolation between the k-points, spin-polarised): 7.8 min on 16 vCPUs (Intel Xeon)."]}}